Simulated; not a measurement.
{"step": "AlFI* → AlF* + I*", "face": "IrAl(110)", "about": "Part of a network of reactions for the thermal atomic layer deposition of IrAl on itself. The slab was cut from the crystal at rev-vdW-DF2's lattice (a = 3.006 Å), and is 6.5 Å thick, with its lowest 50% of atoms held and Al and Ir outermost. In rev-vdW-DF2 it had the lowest surface energy, by only 1 to 3%, of 8 endings of 5 low-index faces that aren't polar, each in its smallest cell, at chemical potentials midway between those of the film's equilibria with its two neighbouring solids. In rev-vdW-DF2's tests of this slab with Cl, CO and an adatom, a finer k-mesh than the energies' moved an energy of adsorption by up to 0.04 eV (2.2%), a wider cell (where the site was the same) by 0.02 eV (1.0%), and more held layers by 0.08 eV (4.1%), where the percentages are of those energies' mean size.", "method": "Plane-wave PAW DFT in our DFT code. rev-vdW-DF2 made the structures and vibrations, from starts that learned potentials proposed, and r²SCAN+rVV10, optB88-vdW and RPBE are single points on those structures. optB88-vdW is close kin to rev-vdW-DF2, so their agreement shows little, and RPBE has no dispersion, so it binds large fragments too weakly. A star marks what is adsorbed. Each fragment is alone in its cell on a clean face, where a film that grows is crowded and rough. Energies are electronic, with no zero-point energy unless they say so. The slab is Al32Ir32, with its lowest 32 atoms held, in a cell of 1.02 nm² by 22.5 Å, with a dipole correction. Its k-mesh is 2×2 shifted for structures and 3×3 for energies, which are extrapolated from a Gaussian smearing of 0.2 eV. Each energy had a search for lower electronic states. rev-vdW-DF2's also tested for a magnet, and the other methods have spin only where it found one. Wavenumbers are with the slab held still, so by the reduced mass the stretch of a bond to one of its atoms is too low, by up to about half where that atom is much the lighter. Reactants and products are each at their lowest found, and apart, from runs that aren't among those timed here. Atoms count as bonded within 1.22 times the sum of their covalent radii plus 0.1 Å, and hollows of different stacking aren't told apart.", "search": "The learned potential PET-MAD began 18 scans and 40 guesses with the bonds half made, and refined the lowest, which it also tried at 24 other places. Another learned potential climbed from 32 copies of the lowest tops. DFT tried 2 of the lowest paths, and a lower one may exist. Moves between sites and conformers are taken to be faster than the step. One calculator jumped between all these structures, which is the likely cause of any warning on its trajectory's energy.", "known_errors": ["Against 15 barriers of small molecules on Ru, Rh, Ir and NiAl, derived from measurements (three are those of functionals that match molecular beams, one of them RPBE), the mean absolute error was 0.41 eV (46% of the mean size) in rev-vdW-DF2, 0.50 (55%) in r²SCAN+rVV10, 0.35 (39%) in optB88-vdW and 0.16 (18%) in RPBE. On average rev-vdW-DF2 put the 7 from the gas 0.56 eV (77%) too low, the 5 splittings on the surface 0.29 eV (31%) too low and the 3 recombinations 0.28 eV (22%) too high. In rev-vdW-DF2, 29 differences between them of over 0.2 eV (0.87 on average) were 58% off, and 86% had the right sign. So rev-vdW-DF2 missed our pass mark (0.2 eV and 25%, with differences under 50% off and 85% right in sign). RPBE met it. Trends between faces are barely tested. No measured case had a halogen, a precursor or a large ligand, or was on Mo or a silicide.", "In all 26 whole reactions that were checked against tabulated enthalpies (of metal halides, carbonyls and RuO₄), all four methods put the way from the gaseous precursor to the film too far uphill, by a mean 1.6 to 1.9 eV a molecule (47% to 57% of the mean size). Their spread doesn't show this error, and how it's shared among the steps is unknown.", "A random 162 steps were searched again on PET-MAD alone, about three times as hard and from another seed. In rev-vdW-DF2 its top was over 0.1 eV lower (about 14% of a typical barrier) in 24, and that much higher in 11. Only 10 of the lower ones were converged saddles that lead to the products, and those were at most 0.5 eV lower.", "As a test of the program alone, VASP made r²SCAN+rVV10 single points on the same structures for 1099 steps of smaller fragments without spin. Its barriers differed from our DFT code's by a mean 0.004 eV (0.6% of their mean size), and by at most 0.03."], "outcome": "The top is a saddle that was converged on DFT's forces, with a negative curvature along its mode. DFT relaxations from its two sides gave the structures before and after it. Those could stop at 0.05 eV/Å, so either may be a shelf and no true minimum. It's the highest point of a path of several stages, not all of which DFT followed. This stage only stretches the bond past its limit, and the step then ends over a later saddle, 0.26 eV lower in rev-vdW-DF2.", "top_above_the_reactants_eV": {"rev-vdW-DF2": 0.15, "r²SCAN+rVV10": 0.09, "optB88-vdW": 0.17, "RPBE": 0.16, "range": "0.08 eV, 56% of their mean size (0.08 eV without RPBE)"}, "reaction_energy_eV": {"rev-vdW-DF2": -0.49, "r²SCAN+rVV10": -0.58, "optB88-vdW": -0.42, "RPBE": -0.45, "range": "0.16 eV, 33% of their mean size (0.16 eV without RPBE)", "signs": "agree"}, "rates": {"about": "By transition-state theory, at kT/h over the highest in free energy of the top and the two sides, with no tunnelling, diffusion or count of equivalent paths. Where two fragments meet, a constant is per site, and is to be multiplied by both coverages. The adsorbate's atoms vibrate harmonically on a rigid slab, with imaginary modes and those under 50 cm⁻¹ raised to that, which understates the entropy of what is loosely bound.", "°C": [200, 300, 400], "forward": {"rev-vdW-DF2_zero_point_change_to_the_top_eV": 0.0, "rev-vdW-DF2_prefactor_over_the_top_at_300_°C_per_s": "1.4e+12", "log10_rate_constant_per_s": {"rev-vdW-DF2": [10.6, 10.9, 11.1], "r²SCAN+rVV10": [11.2, 11.4, 11.5], "optB88-vdW": [10.3, 10.7, 10.9], "RPBE": [10.5, 10.8, 11.0], "range": [0.9, 0.7, 0.6], "range_without_RPBE": [0.9, 0.7, 0.6]}}, "backward": {"rev-vdW-DF2_zero_point_change_to_the_top_eV": -0.01, "rev-vdW-DF2_prefactor_over_the_top_at_300_°C_per_s": "1.8e+12", "log10_rate_constant_per_s": {"rev-vdW-DF2": [5.5, 6.7, 7.5], "r²SCAN+rVV10": [5.1, 6.4, 7.3], "optB88-vdW": [6.0, 7.1, 7.8], "RPBE": [5.8, 6.9, 7.7], "range": [0.9, 0.7, 0.5], "range_without_RPBE": [0.9, 0.7, 0.5]}}}, "in_rev-vdW-DF2": {"apart": {"AlFI*": "Al to 2 Al and 1 Ir; I to 1 Ir", "AlF*": "Al to 2 Al and 2 Ir", "I*": "I to 1 Al and 2 Ir"}, "along_the_path": {"before": {"eV_against_the_top_on_the_structures_mesh": -0.17, "parting_Al1–I3_Å": 2.67, "bonded": "Al to 1 Ir; I to 1 Ir"}, "top": {"eV_against_the_top_on_the_structures_mesh": 0.0, "parting_Al1–I3_Å": 2.88, "bonded": "Al to 2 Al and 2 Ir; I to 1 Al and 1 Ir"}, "after": {"eV_against_the_top_on_the_structures_mesh": -0.29, "parting_Al1–I3_Å": 3.52, "bonded": "Al to 2 Al and 2 Ir; I to 1 Al and 2 Ir"}}, "at_the_top": {"bonds_to_the_slab_Å": {"Al1–Ir(s)": [2.37, 2.7], "Al1–Al(s)": [2.88, 3.08], "I3–Ir(s)": [2.82], "I3–Al(s)": [2.97]}, "own_bonds_Å": {"Al1–F2": 1.66, "Al1–I3": 2.88}, "bader_charge_e": 0.78, "bader_charges_e": {"Al1": 2.03, "F2": -0.88, "I3": -0.38}, "work_function_eV": {"clean": 5.22, "with_it": 5.32}, "d_band_centre_of_the_bonded_atoms_when_clean_eV": -1.69, "largest_move_of_a_slab_atom_Å": 0.19, "wavenumbers_cm-1": "23i 36 56 103 135 162 176 278 817", "structure_Å": "Al1 0.00 0.00 1.88; F2 0.54 -0.08 3.45; I3 -2.27 -1.67 2.47; Al(s) -2.06 1.13 -0.10; Al(s) 1.53 -1.43 -0.10; Ir(s) 0.56 1.07 -0.16; Ir(s) -1.11 -1.47 -0.09; Al(s) -3.81 -1.37 -0.05"}}, "run_times": ["a search for a fragment's poses with the learned potential PET-MAD (67 atoms): 366 s on 16 vCPUs (Intel Xeon).", "a search for a step's saddles with the learned potential PET-MAD (67 atoms): 327 s on 16 vCPUs (AMD EPYC).", "rev-vdW-DF2 search for a saddle and its ends in our DFT code, with the learned potential PET-MAD choosing the steps, 5 runs (67 atoms): 176 to 1,301 s each on 16 vCPUs (AMD EPYC, Intel Xeon).", "rev-vdW-DF2 relaxation of a slab in our DFT code (64 atoms): 18 s on 16 vCPUs (AMD EPYC).", "rev-vdW-DF2 single point on a slab in our DFT code, with a search for lower electronic states, 3 runs (64 to 67 atoms): 18 to 249 s each on 16 vCPUs (AMD EPYC).", "r²SCAN+rVV10 single point on a slab in our DFT code, with a search for lower electronic states, 2 runs (64 to 67 atoms): 67 to 99 s each on 16 vCPUs (AMD EPYC).", "optB88-vdW single point on a slab in our DFT code, with a search for lower electronic states, 2 runs (64 to 67 atoms): 24 to 91 s each on 16 vCPUs (AMD EPYC, Intel Xeon).", "RPBE single point on a slab in our DFT code, with a search for lower electronic states, 2 runs (64 to 67 atoms): 18 to 21 s each on 16 vCPUs (AMD EPYC).", "searches for saddles and their ends with a learned potential, and not DFT (67 atoms): 23 s on one shared H100.", "rev-vdW-DF2 force constants of an adsorbate by finite differences in our DFT code (67 atoms): 133 s on 16 vCPUs (AMD EPYC)."]}